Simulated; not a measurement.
{"film": "amorphous In–Ga–Mg oxide (In:Ga:Mg = 1:1:1)", "defect": "an oxygen vacancy", "series": "Oxygen vacancies in amorphous In–Ga–Mg oxide (In:Ga:Mg = 1:1:1), from site to site", "method": "Plane-wave PAW DFT in our DFT code, at the one k-point (¼, ¼, ¼) and at the film's own fixed lattice. r²SCAN found the structures, with the middle of a smooth cutoff at 330 eV in the searches and then at 540 eV. HSE06, DD-PBE0 and HISS are single points at those structures, at 510 eV. DD-PBE0 has 1/ε∞ = 0.3 of exact exchange, by the film's calculated ε∞, and HISS is a double range-separated hybrid. An even number of electrons was relaxed without spin, and then tested for a lower magnetic state in r²SCAN, but in the hybrids only at saddles with a narrow gap. \"HSE06, relaxed\" is no single point, but has each structure converged again in HSE06. At each charge DFT relaxed starting structures about the site, and for a full shell that stayed there a learned potential proposed more. The lowest form at the site was taken, which needn't be the lowest in the cell. Where hops were searched, it then settled, step by step, into any lower minimum that it reaches with its electrons kept, either over less than 0.2 eV or, if that minimum is no hop away, by a way no higher than its lowest hop. Values are for the settled form unless they say otherwise. A vacancy lies at that O site of the perfect film which is left over when all O are matched to those by the least movement, so it can move while trapped electrons stay on some of the same metals. An ionised one often settles at another site, and its main level then includes that move. Annealing, which wasn't done, would let an ionised one find lower sites and the glass close up further about it, and so raise its levels. Where no other start held two electrons, some moved metals or an O by 1 to 3 Å to make room for them, and how fast such a form arises is unknown. A formation energy has the Fermi level at the conduction edge, counts O from ½O₂ and H from ½H₂ at rest, and has Kumagai and Oba's correction for a charge's images. A level (q/q′) is the Fermi level at which those charges tie. Levels are counted from the same method's conduction edge in the perfect cell, with its atoms at rest, so a negative one is in the gap and a positive one in the band. That edge is at Γ, from a 2×2×2 mesh. Electrons that spread over more than a quarter of the atoms are the band's, and give no value. Atoms' shares and charges, lengths and harmonic wavenumbers are r²SCAN's. A free energy adds the ideal gas and three modes for each atom that comes or goes, and no other change in the film's vibrations or edges. To see whether the glass itself had relaxed, each full shell's form was undone, with any missing O put back in the best of up to 25 holes. A form one hop away wasn't, and may include such a gain. It's the end of one of the lowest few hops, and others may end lower. A metal counts as bonded to O and to H within 2.65 and 2.45 Å for In, 2.35 and 2.2 Å for Ga and 2.65 and 2.45 Å for Mg. A bond to O is broken or made if it passes that by 0.15 Å on both sides. Coordinates are in Å from the O, the vacant site, the H or the middle of two H.", "film's_making": "The film is modelled by 6 cubic and periodic cells of 154 atoms, with no surface and no hydrogen of their own. They're fully oxidised (In at +3, Ga at +3, Mg at +2), so no cation dopes them, and they have no carriers. A learned potential cooled each from a melt, at 30 K/ps from 1,900 to 700 K, at no pressure. Its cations began mixed at random, and cells so small can't show whether they would separate. r²SCAN relaxed the cells to zero pressure, though a cube keeps a shear stress, mostly of 1 to 2 GPa, and aged them: it put a vacancy (neutral, and +2) or a proton at each O, or a hydride beside each metal atom, relaxed, undid that and relaxed again, and kept forms that were over 0.04 eV lower with no O–O or metal–metal bond. A wider search can still find lower ones. A sputtered or ALD film isn't made so, and its structure may differ.", "known_errors": "A random sample of defects was repeated, across some tens of amorphous oxides of In or Sn with various other cations. At the same structures, 34 r²SCAN levels differed in VASP by 0.03 eV, and 70 formation energies by 0.05 (root mean squares; 2 and 4% of the gap). From each method's conduction edge, 136 levels lay on average 0.53 eV higher in r²SCAN than in the RPA with G₀W₀'s edge, and 0.38 higher in HSE06 (20 and 14% of G₀W₀'s gap). DD-PBE0's and HISS's differed from the RPA's by 2 and 4% of it (root mean squares), though their gaps are 19 and 23% wider. None of those was a one-electron level, or that of a hydroxyl's own search. The following tests are of the same methods in amorphous In–Ga–Zn oxides, and not in this film. At 34 sites r²SCAN's search was repeated with twice the effort and another seed. Of their 60 forms, 49 kept their energy within 0.05 eV. Seven came out lower, by up to 0.4 eV (about 30% of r²SCAN's gap), and four higher, by up to 0.75. Forms in five compositions were relaxed again in cells eight times as large, in r²SCAN at the lower cutoff and with no new search. Some bare vacancies then gave their electrons to the band, and fell by 0.4 to 1.5 eV (30% of r²SCAN's gap or more), so the small cell can hold forms that a film wouldn't. They were all three neutral ones whose filled level lay within 0.3 eV of the conduction edge, three of 13 from there to 0.7, and seven of nine at +1 within 0.6, but none of 13 deeper forms. With electrons kept at the defect, 39 levels moved by 0.05 eV (root mean square; 4% of that gap), and 81 formation energies by 0.06, but 20 others, in which more than five atoms move over 0.5 Å, by 0.18 (15%). Where the ionised vacancy barely stays at its site, how far it settles depends on the search. ", "lab_check": "Nothing that this method gives for defects in this film has been checked against measurements. Against six measured amorphous oxides with Sn or Mg, HSE06's gaps were on average 31% too narrow, and HISS's and DD-PBE0's 12 and 15% off (root mean squares). What follows is of the same method in oxides of In, Ga and Zn alone. We found no measured thermodynamic level or formation energy of this defect in an amorphous film, so those and their trends with composition are unchecked. In crystalline ZnO, each method makes the vacancy deep, with no stable +1 charge, as is observed. Its filled level's depth there was 32% (1.0 eV) less than its absorption peak's energy in HSE06, which misses our bar of 0.8 eV, and 9 to 11% less in DD-PBE0 and HISS. With no bar set, 53 neutral vacancies' filled levels in amorphous InGaZnO₄ were compared with the mean optical depths of states in two sorts of transistor, which were put down to vacancies only by comparison with DFT. On average HSE06's were 17 and 31% too shallow, DD-PBE0's 36 and 13% too deep, and HISS's within 15%. HSE06's gap of amorphous InGaZnO₄ is 21% under measured ones, and DD-PBE0's and HISS's are 8 to 9% over.", "cell": {"atoms": "In22 Ga22 Mg22 O88", "side_Å": 12.33, "film's_density_g/cm³": 5.2}, "site": "cell 2, site 123 (InGa2), an O that was chosen at random, apart from its cell's others", "that_O_in_the_perfect_film": {"its_metals_(and_how_many_O_each_has)": "Ga at 1.85 Å (4 O), Ga at 1.88 Å (5 O), In at 2.09 Å (6 O)", "Bader_charge_e": -1.32, "electron's_potential_energy_over_the_mean_at_O_eV": -0.34, "atoms_within_3.5_Å_xyz": "O 0.00 0.00 0.00; Ga 0.28 -0.23 1.81; Ga -1.29 1.24 -0.58; In -0.20 -1.82 -1.00; O 0.00 2.68 -0.35; O -1.42 0.37 2.40; O -1.49 -2.36 0.66; O 1.67 0.93 2.13; O -2.84 0.33 -0.56; O -0.91 1.26 -2.49; O 1.80 -2.26 -0.61; O 2.34 0.58 -1.92; O 0.59 -1.93 2.49; Mg 1.14 2.26 -2.07; Mg 1.54 2.75 1.04; Mg -3.12 -1.05 0.80; O -1.82 -1.68 -2.32; Mg 3.23 -0.92 -0.87; O 0.56 -1.18 -3.23"}, "cell's_gap_eV": {"r²SCAN": 2.02, "HSE06": 3.05, "DD-PBE0": 4.24, "HISS": 4.02, "HSE06, relaxed": 3.1}, "calculated_static_permittivity_in_the_correction": 12.0, "charges": [{"charge": "+2", "starting_structures": "29, of which 2 went to another place or bonding", "has_settled_at_another_O_site": {"its_metals_(and_how_many_O_each_has)": "Ga at 1.80 Å (5 O), Mg at 1.96 Å (5 O), In at 2.12 Å (6 O)", "Bader_charge_e": -1.38, "electron's_potential_energy_over_the_mean_at_O_eV": 0.77}, "from_the_chosen_site_Å": 2.91, "film's_change": {"furthest_move": "O by 2.70 Å", "move_over_0.5_Å": "9 O, 3 Mg, 4 Ga and 1 In", "bonds_broken": "1 In–O, 1 Ga–O and 5 Mg–O", "bonds_made": "4 In–O, 4 Ga–O and 2 Mg–O"}, "atoms_within_3.5_Å_xyz": "O -1.23 0.37 1.32; Mg -0.13 -1.27 1.49; In -2.25 -0.16 -0.39; Ga 2.05 1.22 -0.04; O 0.67 -1.73 -1.51; O 0.74 2.09 1.11; O -1.44 -2.18 0.26; O 1.69 0.96 -1.82; O 2.58 -0.37 0.66; Ga -1.33 2.24 1.00; O -2.04 2.01 -0.71; Ga 1.42 -0.64 -2.76; O 1.26 -0.05 2.95; In 2.44 -2.16 -0.47; O 1.24 -2.80 1.25; O -2.21 -1.14 -2.26", "formation_energy_eV": {"r²SCAN": 3.52, "HSE06": 3.79, "DD-PBE0": 4.86, "HISS": 4.96, "HSE06, relaxed": 3.86}, "of_which_the_images'_correction_in_r²SCAN_eV": 0.32, "formation_energy_at_the_chosen_site,_before_it_settles_eV": {"r²SCAN": 4.33, "HSE06": 4.46, "DD-PBE0": 5.51, "HISS": 5.54, "HSE06, relaxed": 4.52}}, {"charge": "+1", "starting_structures": "5, of which 2 gave electrons to the conduction band", "trapped_electrons": {"of_the_highest_filled_level": "Ga with 3 O has 22% (and gains 0.38 e), In with 5 O has 20% (and gains 0.34 e)", "closest_of_those_metals": "Ga–In at 2.92 Å, against 3.28 in the perfect film"}, "film's_change": {"furthest_move": "Ga by 0.97 Å", "move_over_0.5_Å": "1 Ga", "bonds_broken": "1 Ga–O", "bonds_made": "1 Ga–O"}, "trapped_electrons'_Kohn–Sham_level_eV": {"r²SCAN": -1.17, "HSE06": -1.77, "DD-PBE0": -2.83, "HISS": -2.42, "HSE06, relaxed": -1.77}, "formation_energy_eV": {"r²SCAN": 4.64, "HSE06": 4.64, "DD-PBE0": 5.21, "HISS": 5.38, "HSE06, relaxed": 4.67}, "of_which_the_images'_correction_in_r²SCAN_eV": 0.13}, {"charge": "0", "starting_structures": "25", "trapped_electrons": {"of_the_highest_filled_level": "Ga with 3 O has 22% (and gains 0.65 e), In with 5 O has 19% (and gains 0.56 e)", "closest_of_those_metals": "Ga–In at 2.57 Å, against 3.28 in the perfect film"}, "film's_change": {"furthest_move": "Ga by 0.95 Å", "move_over_0.5_Å": "1 Ga and 1 O", "bonds_broken": "1 Ga–O", "bonds_made": "1 Ga–O"}, "atoms_within_3.5_Å_xyz": "Ga -1.05 0.87 -0.71; In -0.21 -1.56 -0.84; O 0.00 2.47 -0.34; O 1.71 0.83 1.78; Ga 0.53 -0.15 2.74; O -1.49 -2.29 0.73; O -1.27 0.35 2.52; O 1.76 -2.20 -0.56; O -2.82 0.44 -0.50; O -0.90 1.23 -2.66; O 2.31 0.61 -1.96; Mg 1.55 2.69 1.03; Mg 1.17 2.31 -2.03; O 0.64 -1.97 2.61; Mg -3.13 -1.01 0.82; Mg 3.21 -0.89 -0.87; O -1.83 -1.79 -2.37", "trapped_electrons'_Kohn–Sham_level_eV": {"r²SCAN": -1.01, "HSE06": -1.61, "DD-PBE0": -2.64, "HISS": -2.18, "HSE06, relaxed": -1.67}, "formation_energy_eV": {"r²SCAN": 3.96, "HSE06": 3.7, "DD-PBE0": 3.78, "HISS": 4.06, "HSE06, relaxed": 3.7}}], "level_(+2/0)_from_the_conduction_edge_eV": {"r²SCAN": 0.22, "HSE06": -0.05, "DD-PBE0": -0.54, "HISS": -0.45, "HSE06, relaxed": -0.08}, "stable_charge_at_the_conduction_edge,_before_any_hop": {"r²SCAN": "+2", "HSE06": "0", "DD-PBE0": "0", "HISS": "0", "HSE06, relaxed": "0"}, "those_methods_agree_on_it": false, "levels_with_every_charge_at_the_chosen_site_eV": {"(+2/0)": {"r²SCAN": -0.18, "HSE06": -0.38, "DD-PBE0": -0.86, "HISS": -0.74, "HSE06, relaxed": -0.41}, "(+2/+1)": {"r²SCAN": 0.31, "HSE06": 0.18, "DD-PBE0": -0.29, "HISS": -0.17, "HSE06, relaxed": 0.15}, "(+1/0)": {"r²SCAN": -0.68, "HSE06": -0.94, "DD-PBE0": -1.43, "HISS": -1.32, "HSE06, relaxed": -0.97}}, "correlation_energy_U_there,_the_second_electron's_level_less_the_first's_eV": {"r²SCAN": -0.98, "HSE06": -1.12, "DD-PBE0": -1.14, "HISS": -1.16, "HSE06, relaxed": -1.13}, "notes": ["At charge +2, the film doesn't go back once the defect is undone, but in r²SCAN stays 0.16 eV over where it began."], "note_on_the_runs": "A run of rough relaxations has up to four, with the time of all and the steps of the longest.", "run_times": ["rough r²SCAN relaxations of a search, in our DFT code, 37 runs (153 to 154 atoms): 49 to 1,263 s each on 4 vCPUs (AMD EPYC, Intel Xeon).", "relaxations with a learned potential, and not DFT, 2 runs (153 atoms): 3 to 10 s each on one shared H100.", "r²SCAN relaxation and single point, in our DFT code, 6 runs (153 to 154 atoms): 116 to 287 s each on 8 vCPUs (AMD EPYC, Intel Xeon).", "single points in HSE06, DD-PBE0, HISS, with the search for lower states, in our DFT code, 3 runs (153 to 154 atoms): 40 to 59 s each on one H100.", "HSE06 relaxation and single point, in our DFT code, 3 runs (153 atoms): 377 to 1,470 s each on 16 vCPUs (AMD EPYC, Intel Xeon).", "HSE06 relaxation and single point, in our DFT code, 2 runs (153 to 154 atoms): 25 to 26 s each on one H100.", "single points in HSE06, DD-PBE0, HISS, with the search for lower states, in our DFT code, 2 runs (153 atoms): 584 to 3,636 s each on 16 vCPUs (AMD EPYC).", "the molecule O₂ in each method, in our DFT code (2 atoms): 476 s on 8 vCPUs (Intel Xeon).", "r²SCAN force constants by finite differences, in our DFT code (154 atoms): 213 s on 8 vCPUs (Intel Xeon).", "single points in r²SCAN, HSE06, DD-PBE0, HISS, with the search for lower states, in our DFT code (154 atoms): 100 s on one H100.", "single points in HSE06, with the search for lower states, in our DFT code (154 atoms): 32 s on one H100."]}